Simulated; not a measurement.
{"formula": "Co2Ni2Ga", "space_group": "R-3m", "property": "electric field gradients and quadrupole couplings", "method": {"name": "r²SCAN", "program": "our DFT code", "known_error": "In our tests on 74 crystals, none a known magnet or with a U, 83 quadrupole couplings lay typically 10% from the measured ones, but small ones can be far off, and in four salts with nearly degenerate d orbitals Fe's Mössbauer splittings were mostly 1.6 to 3 times too large."}, "notes": ["The gradients are for atoms at rest. Vzz is the tensor's principal value of largest size. A coupling is the size of eQVzz/h, for the isotope's tabulated quadrupole moment Q (Stone, IAEA, INDC(NDS)-0833, 2021).", "The gradient at Ni is less sure than the known error says. In our repeats of gradients over 0.3 × 10²¹ V/m² that passed our other checks, our DFT code's and VASP's sizes differed by over a quarter at 17 of 48 sites of Ni and 12 of 44 of Ir, against 4% of all others.", "The gradients are those of the magnetic state, whose order, uneven filling of the orbitals or slight distortion can give a site a gradient or an asymmetry that the structure's symmetry forbids. Where it makes a site's atoms differ, the largest is given. An NQR line leaves out the hyperfine field of that order, which would split it.", "The remaining notes are on the crystal's structure and ground state.", "r²SCAN puts the magnetic metals Cr, Fe and Co too low in energy beside many of their compounds, so one that has been made can seem unstable, most of all where that element is among its competing phases.", "r²SCAN can give a metal moments that are too large, or that the real one lacks, and can choose the wrong order."], "caution": "Some of these results are doubtful; see the notes after them.", "structure": {"cell": {"a": 3.978, "c": 12.423}, "sites": [["Co", "6c", 0, 0, 0.1962], ["Ni", "6c", 0, 0, 0.3997], ["Ga", "3a", 0, 0, 0]], "relaxed_in": "r²SCAN", "starting_structure": "a calculated one from the Alexandria database"}, "values": {"sites": {"Co": {"Vzz_1e21_V_per_m2": -0.56, "asymmetry": 0.0, "isotope": "59Co", "quadrupole_coupling_size_MHz": 5.64, "highest_NQR_line_MHz": 1.21}, "Ni": {"Vzz_1e21_V_per_m2": -2.33, "asymmetry": 0.0, "isotope": "61Ni", "quadrupole_coupling_size_MHz": 9.15, "highest_NQR_line_MHz": 4.57}, "Ga": {"Vzz_1e21_V_per_m2": 1.09, "asymmetry": 0.0, "Vzz_axis": "along c (towards a neighbouring Co)", "isotope": "69Ga", "quadrupole_coupling_size_MHz": 4.52, "highest_NQR_line_MHz": 2.26}}}, "ground_state": {"method": "r²SCAN", "program": "our DFT code", "energy_above_hull_meV_per_atom": 94, "magnetic_order": "antiferromagnetic"}, "notes_on_the_results": {"notes": ["By Löwdin's projections, Ga's p orbital along the axis of Vzz holds 0.97 electrons, and the two across it 0.99 each on average. These counts move charge from anions to cations, so they compare only between sites with like neighbours, and to about 0.03 electron. In our tests an imbalance of under 0.2 electron followed the gradient poorly.", "At Co and Ni, a coarser mesh of k-points may change the gradient by up to a quarter, or by 0.04 × 10²¹ V/m² where it is small.", "The remaining notes are on the crystal's structure and ground state.", "The crystal's relaxation moved far from the starting structure.", "The crystal's relaxation began in space group C2/m with 5 atoms in the primitive cell, and ended within 0.03 Å of the higher symmetry of space group R-3m."]}, "run_times": {"this_property": ["Our DFT code, r²SCAN single point with electric field gradients, 2 runs (10 atoms, spin-polarised): 43 s (1,701 k-points) and 2.5 min (3,600 k-points) on 16 vCPUs (AMD EPYC).", "Our DFT code, r²SCAN single point (10 atoms, 768 k-points, spin-polarised): 47 s on 16 vCPUs (AMD EPYC).", "Together these used 65 vCPU-minutes."]}}